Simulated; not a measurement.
{"formula": "CsAu2As", "space_group": "Cmcm", "property": "spin–orbit splittings at the band edges", "method": {"name": "r²SCAN with spin–orbit coupling", "program": "dft", "known_error": "In our tests on 11 semiconductors with no atom heavier than tellurium, r²SCAN's split-off energies were typically 5% under the measured ones (in Carrier and Wei, arXiv:cond-mat/0403409), while its gaps are usually too narrow, and its spin splittings have had only one test against measurement (Sakano et al., arXiv:1205.3005)."}, "notes": ["The bands, and so the gap, were made self-consistent with spin–orbit coupling, with no atom moved.", "The crystal has an inversion, which with time reversal keeps every level twofold, so no band's spins are split.", "Coordinates of k are in the reciprocal axes of the conventional cell."], "caution": "The crystal's structure or ground state is in some doubt; see the notes after the results.", "structure": {"cell": {"a": 4.737, "b": 14.576, "c": 7.412}, "sites": [["Cs", "4c", 0, 0.3639, 0.25], ["Au", "4a", 0, 0, 0], ["Au", "4c", 0, 0.6513, 0.25], ["As", "4c", 0, 0.1103, 0.25]], "relaxed_in": "r²SCAN+rVV10", "starting_structure": "a calculated one from the Alexandria database"}, "values": {"r²SCAN_gap_without_the_coupling_eV": 1.04, "r²SCAN_gap_with_the_coupling_eV": 1.05, "valence_top_at": "near k = (0.51, 0.01, 0.44)", "conduction_bottom_at": "Γ", "valence_spin_splitting_meV": 0, "valence_spin_splitting_coefficient_α_eV_Å": 0, "conduction_spin_splitting_meV": 0, "conduction_spin_splitting_coefficient_α_eV_Å": 0}, "ground_state": {"method": "r²SCAN+rVV10", "program": "dft", "energy_above_hull_meV_per_atom": 56, "magnetic_order": "none"}, "notes_on_the_results": {"notes": ["Without the coupling, neither edge is a threefold level that lies clear of the other bands, so no split-off energy is given.", "The remaining notes are on the crystal's structure and ground state.", "Another structure of this formula, one from our own calculations in space group Pnma, lies 28 meV per atom below the crystal.", "At its size, the gap in r²SCAN+rVV10 is typically 20 to 40% too narrow, by our tests, and can be under half the real one."]}, "run_times": {"this_property": ["r²SCAN single point, 2 runs (8 atoms): 9 s (45 k-points) and 13 s (144 k-points) on 4 vCPUs (Intel Xeon).", "r²SCAN single point with band energies, 3 runs (8 atoms, 45 k-points): from 12 s (bands at 25 k-points) to 14 s (bands at 31 k-points) on 4 vCPUs (Intel Xeon), summing to 40 s.", "r²SCAN+SOC single point with band energies (8 atoms, 45 k-points, with a search for the band edges over many further k-points): 7 s on 16 vCPUs (AMD EPYC).", "Together these used 6.0 vCPU-minutes."]}}